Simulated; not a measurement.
{"formula": "CsBaVS4", "space_group": "P2_1/m", "property": "electric field gradients and quadrupole couplings", "method": {"name": "r²SCAN+rVV10", "program": "dft", "known_error": "In our tests on 74 crystals, 83 quadrupole couplings of various elements lay typically 10% from the measured ones, and within 25% four times in five, though small ones can be far off."}, "notes": ["The gradients are for atoms at rest. Vzz is the tensor's principal value of largest size. A coupling is the size of eQVzz/h, for the isotope's tabulated quadrupole moment Q (Stone, IAEA, INDC(NDS)-0833, 2021). A site's number counts its element's sites in the structure's order.", "The remaining notes are on the crystal's structure and ground state.", "The gap in r²SCAN+rVV10 is typically 20 to 30% too narrow, by our tests."], "caution": "Some of these results are doubtful; see the notes after them.", "structure": {"cell": {"a": 6.56, "b": 6.841, "c": 9.801, "beta": 110.28}, "sites": [["Cs", "2e", 0.152, 0.25, 0.4078], ["Ba", "2e", 0.2818, 0.25, 0.9752], ["V", "2e", 0.6644, 0.25, 0.7927], ["S", "2e", 0.8325, 0.25, 0.0272], ["S", "2e", 0.8886, 0.25, 0.6797], ["S", "4f", 0.5409, 0.4991, 0.2603]], "relaxed_in": "r²SCAN+rVV10", "starting_structure": "a calculated one from the Alexandria database"}, "values": {"sites": {"Cs": {"Vzz_1e21_V_per_m2": 3.43, "asymmetry": 0.6, "isotope": "133Cs", "quadrupole_coupling_size_MHz": 0.284, "highest_NQR_line_MHz": 0.059}, "Ba": {"Vzz_1e21_V_per_m2": 6.96, "asymmetry": 0.97, "isotope": "137Ba", "quadrupole_coupling_size_MHz": 39.7, "highest_NQR_line_MHz": 22.8}, "V": {"Vzz_1e21_V_per_m2": -1.77, "asymmetry": 0.7, "Vzz_axis": "at 19° to its shortest bond (to S)", "isotope": "51V", "quadrupole_coupling_size_MHz": 2.22, "highest_NQR_line_MHz": 0.452}, "S1": {"Vzz_1e21_V_per_m2": 1.26, "asymmetry": 0.5, "isotope": "33S", "quadrupole_coupling_size_MHz": 2.12, "highest_NQR_line_MHz": 1.1}, "S2": {"Vzz_1e21_V_per_m2": 1.74, "asymmetry": 0.84, "isotope": "33S", "quadrupole_coupling_size_MHz": 2.91, "highest_NQR_line_MHz": 1.62}, "S3": {"Vzz_1e21_V_per_m2": 0.58, "asymmetry": 0.72, "isotope": "33S", "quadrupole_coupling_size_MHz": 0.975, "highest_NQR_line_MHz": 0.527}}}, "ground_state": {"method": "r²SCAN+rVV10", "program": "dft", "energy_above_hull_meV_per_atom": 10, "magnetic_order": "none"}, "notes_on_the_results": {"notes": ["By Löwdin's projections, V's d orbitals hold 3.71 electrons, and dxy + dx²−y² − (dxz + dyz)/2 − dz² is −0.07, with z along the axis of Vzz. These counts move charge from anions to cations, so they compare only between sites with like neighbours, and to about 0.03 electron. A positive imbalance makes Vzz more positive, but uneven p orbitals, which aren't counted, often outweigh it.", "Where the asymmetry is near 1, Vzz's sign and axis say little.", "The remaining notes are on the crystal's structure and ground state.", "The crystal lies 10 meV per atom above another structure of this formula, one from the Materials Project in space group Pnma."]}, "run_times": {"this_property": ["r²SCAN+rVV10 single point with electric field gradients (14 atoms, 96 k-points): 14 s on 16 vCPUs (Intel Xeon).", "r²SCAN+rVV10 single point (14 atoms, 96 k-points): 19 s on 16 vCPUs (Intel Xeon).", "Together these used 8.8 vCPU-minutes."]}}